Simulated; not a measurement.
{"formula": "Ca2SeS", "space_group": "R-3m", "property": "surface energy and band edges", "of": {"face": "(1 0 -1 4)", "termination": "Ca2SeS, with Ca2SeS at 2.91 Å beneath it as cut"}, "method": {"name": "r²SCAN on a slab, with HSE06 for the band edges that are marked so", "program": "dft", "known_error": "In our tests on ten faces, ionisation energies were on average 0.4 eV off in HSE06 and 0.8 in r²SCAN, and up to 1.1 and 1.7 too low (MgO), and seven faces' affinities 0.3 and 0.4 eV off on average, and up to 0.9 and 1.2; the surface energy is untested."}, "notes": ["The cut breaks 5.9 Ca–S (2.87 Å) and 5.9 Ca–Se (2.94 Å) bonds per nm², for the two new faces together.", "The slab is bare and stoichiometric. A learned potential (PET-OMat) chose its cut and starting positions, from which r²SCAN relaxed it, with its middle held. A reconstruction may have been missed.", "The remaining notes are on the crystal's structure and ground state.", "The gap in r²SCAN is typically 20 to 30% too narrow, by our tests."], "values": {"surface_energy_J_per_m2": 0.47, "ionisation_energy_eV": 4.91, "electron_affinity_eV": 2.36, "ionisation_energy_hse06_eV": 5.21, "electron_affinity_hse06_eV": 2.13, "gap_at_face_eV": 2.55, "tensile_surface_stress_averaged_over_directions_N_per_m": 1.1, "outer_atoms_move_out_from_slab_middle_A": {"Ca": -0.08, "Se": 0.1, "S": -0.03}}, "structure": {"cell": {"a": 4.11, "c": 20.158}, "sites": [["Ca", "6c", 0, 0, 0.2471], ["Se", "3a", 0, 0, 0], ["S", "3b", 0, 0, 0.5]], "relaxed_in": "r²SCAN", "starting_structure": "a calculated one from the Alexandria database", "slab": {"atoms": 28, "thickness_A": 20.4, "surface_cell": {"a": 4.11, "b": 8.23, "gamma": 90.0}}}, "ground_state": {"method": "r²SCAN", "program": "dft", "energy_above_hull_meV_per_atom": 7, "magnetic_order": "none"}, "run_times": {"this_property": ["The learned potential PET-OMat, first guess at the structure, which DFT may not use (4 atoms): 11 s on 4 vCPUs (AMD EPYC).", "The learned potential PET-OMat, screening and relaxations of candidate slabs, 3 runs (at most 128 atoms): from 30 s (1 face) to 78 s (13 faces) on 16 vCPUs, summing to 2.4 min.", "r²SCAN relaxation in a fixed cell, 8 runs (cell with vacuum): from 12 s (20 atoms, 8 k-points, 4 steps) to 85 s (80 atoms, 4 k-points, 4 steps) on 16 vCPUs (AMD EPYC), summing to 5.5 min.", "r²SCAN single point, 7 runs: from 7 s (4 atoms, 114 k-points) to 37 s (32 atoms, 4 k-points, cell with vacuum) on 4 vCPUs (AMD EPYC), summing to 2.3 min.", "r²SCAN single point, 8 runs (cell with vacuum): from 14 s (32 atoms, 6 k-points) to 49 s (80 atoms, 6 k-points) on 16 vCPUs (AMD EPYC), summing to 4.5 min.", "r²SCAN single point with band energies, 4 runs (cell with vacuum): from 36 s (28 atoms, 15 k-points, bands at 26 k-points) to 3.4 min (80 atoms, 6 k-points, bands at 17 k-points) on 16 vCPUs (AMD EPYC), summing to 7.8 min.", "r²SCAN single point with band energies, 2 runs (4 atoms, bands at 1 k-point): 4 s (64 k-points) and 5 s (108 k-points) on 4 vCPUs (AMD EPYC).", "HSE06 single point, 5 runs: from 6 s (4 atoms, 108 k-points) to 3.1 min (56 atoms, 4 k-points, cell with vacuum) on 16 vCPUs (AMD EPYC), summing to 7.4 min.", "Together these used 7.6 vCPU-hours.", "These runs were for 4 cuts of its faces together."]}}